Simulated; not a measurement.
{"formula": "Gd2TeO6", "space_group": "P2_12_12_1", "property": "band gap", "method": {"name": "HSE06, without phonons or spin–orbit coupling, but for the values that name the coupling", "program": "dft", "known_error": "In our tests on crystals other than halides to which it gave 4 to 6 eV, HSE06 missed 14 measured band gaps by 0.4 eV on average, nearly always too narrow, and 28 edges of absorption by as much, either way."}, "notes": ["HSE06's band edges were sought on its k-mesh, at points where the ground state's bands lie at or near their edges, and where its own levels pointed to a narrower gap. So a place that symmetry doesn't fix is usually taken from those bands, and is only rough.", "That is with the moments along c, and is only an estimate, since a magnet's band edges may be other states in the two methods.", "Coordinates of k are in the reciprocal axes of the conventional cell.", "The remaining notes are on the crystal's structure and ground state.", "r²SCAN can choose the wrong magnetic order, or give one to a crystal that really has none."], "caution": "The crystal's structure or ground state is in some doubt; see the notes after the results.", "values": {"band_gap_eV": 5.1, "gap_type": "indirect", "valence_top_at": "near k = (0.35, 0, 0)", "conduction_bottom_at": "Γ", "least_direct_gap_eV": 5.15, "least_direct_gap_at": "Γ", "band_gap_with_spin_orbit_eV": 5.1}, "structure": {"cell": {"a": 5.333, "b": 9.181, "c": 10.048}, "sites": [["Gd", "4a", 0.0225, 0.104, 0.0388], ["Gd", "4a", 0.0363, 0.2172, 0.6358], ["Te", "4a", 0.0401, 0.4952, 0.1467], ["O", "4a", 0.0798, 0.8474, 0.4726], ["O", "4a", 0.1663, 0.9474, 0.2056], ["O", "4a", 0.1845, 0.639, 0.2601], ["O", "4a", 0.1863, 0.6392, 0.6783], ["O", "4a", 0.2273, 0.113, 0.431], ["O", "4a", 0.2448, 0.5852, 0.0071]], "relaxed_in": "r²SCAN", "starting_structure": "a measured one from the Crystallography Open Database"}, "ground_state": {"method": "r²SCAN", "program": "dft", "energy_above_hull_meV_per_atom": 0, "band_gap_eV": 3.91, "band_gap_with_spin_orbit_eV": 3.91, "magnetic_order": "antiferromagnetic", "kind_of_order_is_decided_in_this_method": false}, "notes_on_the_results": {"notes": ["Spin–orbit coupling doesn't change the gap in r²SCAN on this structure, and so is taken not to change HSE06's.", "The remaining notes are on the crystal's structure and ground state.", "The magnetic order is undecided, since the lowest states are too close to rank with confidence."]}, "run_times": {"this_property": ["HSE06 single point with band energies (36 atoms, 12 k-points, bands at 6 k-points, spin-polarised): 2.5 min on 16 vCPUs (AMD EPYC)."]}}